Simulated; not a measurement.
{"formula": "CuS", "space_group": "P6_3/mmc", "property": "each d shell's own U and V, and the gap and moments with them", "method": {"name": "linear response for U and V, starting from the crystal as relaxed in r²SCAN", "program": "dft", "settings": {"element": "Cu"}, "run_in": "PBEsol+U+V", "as_run": ["Linear response in the DFT code, in PBEsol, gives this crystal no U. Cu has a full d shell, with every orbital at least 95% filled, and a full shell barely responds to a shift of its levels, so that a U from it would mean nothing."], "in_general": "U, the repulsion within a d shell, and V, that with the ligands' p shells, come from their occupations' response to shifted levels, self-consistently in PBEsol, on the ground state's structure and magnetic order. A U belongs to its functional and orbitals, here the 2+ ions'. Gaps missed measured ones by 0.7 eV on average. A 3d oxide's valence top can be falsely O p, as in LiCoO₂. The DFT code calculates the states, their responses and each U and V. Our own scripts take means, gaps and orbitals' shares from its outputs, and the middle of any V that it gives only as a range."}, "values": {"mean_U_by_linear_response_in_eV": null, "mean_V_to_the_ligands_by_linear_response_in_eV": null, "band_gap_by_PBEsol+U+V_in_eV": null, "largest_moment_of_an_atom_by_PBEsol+U+V_in_μB": null, "d_share_of_the_valence-band_top_by_PBEsol+U+V_in_%": null}, "structure": {"cell": {"a": 3.771, "c": 16.34}, "sites": [["Cu", "2c", "1/3", "2/3", 0.25], ["Cu", "4f", "1/3", "2/3", 0.6071], ["S", "2d", "1/3", "2/3", 0.75], ["S", "4e", 0, 0, 0.0643]], "relaxed_in": "r²SCAN", "starting_structure": "a measured one from the Crystallography Open Database"}, "notes_on_the_results": {"notes": ["Linear response in the DFT code, in PBEsol, gives this crystal no U. Cu has a full d shell, with every orbital at least 95% filled, and a full shell barely responds to a shift of its levels, so that a U from it would mean nothing."]}, "run_times": {"this_calculation": ["PBEsol+U+V ground state (12 atoms, 25 k-points): 3 s on 16 vCPUs (Intel Xeon)."]}}